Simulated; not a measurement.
{"formula": "MgSiO3", "space_group": "C2/c", "property": "point defect", "of": {"defect": "O vacancy", "site": ["O", "8f", 0.1222, 0.2521, 0.1579]}, "method": {"name": "r²SCAN supercell at one k-point, searched from several starting structures in PBEsol, corrected for its size, and set against HSE06's band edges", "program": "VASP 6.6.1, with our DFT code for the band edges and the permittivity, and pydefect 0.10.1 for the correction", "known_error": "Seven anion vacancies' levels were 0.6 eV from measured ones on average; formation energies were 0.5 eV off for Schottky and Frenkel pairs, nearly all in halides, and a like calculation of neutral oxygen vacancies was 0.8 eV off."}, "notes": ["The remaining notes are on the crystal's structure and ground state.", "The gap in r²SCAN is typically 20 to 30% too narrow, by our tests."], "caution": "Some of these results are doubtful; see the notes after them.", "values": {"host_band_gap_eV": 6.58, "stable_charges": [2, 0], "further_charges_may_be_stable": true, "transition_levels": [{"charges": "+2/0", "above_valence_band_eV": 3.44, "below_conduction_band_eV": 3.14}], "formation_energy_with_fermi_level_at_valence_band_top_eV": {"+2": -5.31, "+1": -1.4, "0": 1.56}, "formation_energy_with_fermi_level_in_mid_gap_eV": 1.27, "growth_for_these_energies": {"favours_the_defect": "most", "chemical_potentials_from_elements_at_0_K_eV": {"O": -4.53}, "in_equilibrium_with": ["elemental Si", "solid SiO₂ from the Materials Project"]}, "opposite_growth": {"chemical_potentials_from_elements_at_0_K_eV": {"O": -1.1}, "in_equilibrium_with": ["O₂ gas at 1000 K and 1 bar"], "adds_to_formation_energy_eV": 3.43}, "capture_of_a_carrier": {"charge_before": 1, "captures": "electron", "zero_phonon_line_eV": 3.63, "relaxation_energy_eV": 1.54, "mean_phonon_energy_meV": 75, "huang_rhys_factor": 20.5, "classical_barrier_to_nonradiative_capture_eV": 0.71, "emission_peak_if_radiative_eV": 2.09, "emission_width_at_300_K_eV": 0.84}}, "structure": {"cell": {"a": 10.064, "b": 8.719, "c": 5.309, "beta": 112.5}, "sites": [["Mg", "4e", 0, 0.0976, 0.25], ["Mg", "4e", 0, 0.7378, 0.25], ["Si", "8f", 0.2081, 0.4097, 0.2039], ["O", "8f", 0.1183, 0.0931, 0.6647], ["O", "8f", 0.1222, 0.2521, 0.1579], ["O", "8f", 0.1513, 0.4709, 0.8827]], "relaxed_in": "r²SCAN", "starting_structure": "a calculated one from the Materials Project"}, "ground_state": {"method": "r²SCAN", "program": "our DFT code", "energy_above_hull_meV_per_atom": 7, "magnetic_order": "none"}, "notes_on_the_results": {"notes": ["Charges from +2 to 0 were calculated, in a supercell of 80 atoms whose images lie 10.1 Å apart. There, at one mean-value k-point, away from Γ, VASP relaxed eight defect structures with PBEsol, and then, with r²SCAN, the best at each charge that the defect held. A relaxation stops, often at its first step in the second functional, once it is predicted to gain under 4 meV more in the first or 8 meV in the second, and that gain is counted. One that runs out of steps may have up to 50 meV left. The size correction (after Kumagai and Oba) uses a static permittivity of 6.0 to 7.0 by axis. Of three sites it is on the one that is lowest at a charge of +2, by 0.32 and 2.07 eV in PBEsol. Its other charges were started only there, and on another site its levels may differ.", "Aligned by the mean electrostatic potential, HSE06's valence-band top lies 0.87 eV below r²SCAN's, and its conduction-band bottom 0.24 eV above r²SCAN's, whose gap is 5.47 eV with the supercell's settings. Unless it is said below, a deep level stays put while those edges move, so its depth changes by that edge's shift.", "The level (+2/0) takes more than one electron at once (negative U), and there the charge +1 lies 0.48 eV higher.", "At a charge of +2, one Si atom nearby moves 1.0 Å away from the site, and then has 4 O at 1.59 to 1.71 Å. At a charge of 0, its nearest Si (at first 1.59 Å away) moves about 0.25 Å inwards.", "At a charge of +1 the defect can capture an electron from the conduction-band bottom, which frees 3.63 eV. The atoms then move, by 2.1 amu^½ Å in mass-weighted distance, and give 1.54 eV to phonons, so the emission peaks at 2.09 eV. Of that relaxation, 0.45 eV is the correction for the cell's size, mostly for the ions' polarisation beyond it. The motion and its forces are only those within the cell. By the forces that set off that motion, the phonons' mean energy is 75 meV, and so the Huang–Rhys factor is 21. That makes the band 0.80 eV wide at half its height in the cold, and 0.84 eV at 300 K. The two states' parabolas cross 0.71 eV up, which is the classical barrier to capture without light. Any error in HSE06's gap passes into these energies. This capture is at the level (+1/0), 2.96 eV above the valence-band top and 3.63 eV below the conduction-band bottom. That isn't among the levels above, since the state at a charge of +1 misses being stable by 0.48 eV where it comes nearest. In that state, with one unpaired electron and 46% of the atoms' spin on one Si, its nearest Si (at first 1.59 Å away) moves about 0.05 Å outwards. Stiff modes rule the phonons' mean energy, so the Huang–Rhys factor is a lower bound. In our tests in GaN, this method's emission peaks were 0.15 to 0.9 eV too low.", "No run was made at a negative charge, since the search stops where PBEsol shows no level of the defect's own for more electrons, so such a state isn't ruled out.", "O₂ is taken as no richer than at 1000 K and 1 bar, and all else is at 0 K. With the Fermi level less than 2.66 eV above the valence-band top its energy is below zero, so it would form until it had pushed the Fermi level back.", "Only the nearest neighbours are listed, so longer bonds may be left out. HSE06 often makes so wide a gap too narrow, by a few tenths of an eV or, in the widest, by over 2 eV, so levels may lie further from one edge or both than is given, and one just inside the true gap may be missed. The edges' error also passes into the formation energies of charged states, and of those with a shallow or localised carrier.", "The remaining notes are on the crystal's structure and ground state.", "The crystal lies 7 meV per atom above another structure of this formula, a measured one (COD 1548551) in space group P2_1/c."]}, "run_times": {"this_property": ["Our DFT code, r²SCAN single point (20 atoms, 45 k-points): 10 s on 4 vCPUs (AMD EPYC 7R43).", "Our DFT code, HSE06 single point with band energies (20 atoms, 30 k-points, bands at 1 k-point): 41 s on 16 vCPUs (AMD EPYC).", "Our DFT code, r²SCAN single point with band energies (20 atoms, 100 k-points, bands at 4 k-points): 12 s on 4 vCPUs (AMD EPYC).", "Our DFT code, r²SCAN DFPT Γ-point phonons, permittivity and Born charges with their ground state (20 atoms, 45 k-points, further k-points of its own for the field's response): 2.0 min on 4 vCPUs (Intel Xeon Platinum 8488C).", "pydefect, finite-size charge corrections, 9 runs: 2 to 4 s each on 4 vCPUs, summing to 21 s.", "Its runs, timed or not, include those on the perfect crystal, and any on an element, but not those behind its hull of competing phases."]}}